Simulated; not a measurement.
{"formula": "Fe2MnAl", "space_group": "P4/mmm", "property": "orbital make-up of the electronic states", "method": {"name": "r²SCAN, with Löwdin's projections of the states", "program": "our DFT code", "known_error": "In our tests on 61 crystals, our DFT code and VASP agreed within 0.05 eV on a centre and 1 point on a share nine times in ten, but another choice of orbitals often changes a share by 10 to 60% of itself, and typically moves a centre by 0.1 eV, or by 0.3 for an early metal's d and 0.7 for a metal's p."}, "notes": ["Our DFT code projects the states on free atoms' orbitals, made orthogonal by Löwdin's method, and our own script averages over energy, so counts and shares are approximate.", "A shell's centre is the mean energy of the middle 80% of its filled states, over all its element's atoms, and its marks are the means around their 10% and 90% points. Its count includes its share of the bonds, so a formally empty shell has one too.", "Energies are from the Fermi level, and states are counted down to −12 eV, or −17 for Al 3p. A shell may have gaps between its marks, so its centre is a mean and needn't be a level. Weight in a distant band can pull a mark far out, and the centre too.", "Densities of states are of both spins, and are converged to about 5%, except beside narrow peaks and in dips. Those at the Fermi level are averaged over about 0.1 eV, so beside a steep edge they take in its tail.", "The rest of the states lies in shells that aren't named, such as most elements' outer s, or in no orbital, as between the atoms. Most metals' empty p shells aren't projected on, so their neighbours' counts and shares take in part of that weight.", "The remaining notes are on the crystal's structure and ground state.", "r²SCAN puts the magnetic metals Cr, Fe and Co too low in energy beside many of their compounds, so one that has been made can seem unstable, most of all where that element is among its competing phases.", "r²SCAN can give a metal moments that are too large, or that the real one lacks, and can choose the wrong order."], "caution": "The crystal's structure or ground state is in some doubt; see the notes after the results.", "structure": {"cell": {"a": 3.583, "c": 3.929}, "sites": [["Fe", "2e", 0, 0.5, 0.5], ["Mn", "1a", 0, 0, 0], ["Al", "1c", 0.5, 0.5, 0]], "relaxed_in": "r²SCAN", "starting_structure": "a calculated one from the Open Quantum Materials Database"}, "values": {"filled_shells": {"Fe 3d": {"electrons_per_atom": 6.8, "centre_eV": -2.46, "lower_mark_eV": -4.4, "upper_mark_eV": -0.7}, "Mn 3d": {"electrons_per_atom": 5.8, "centre_eV": -2.28, "lower_mark_eV": -4.3, "upper_mark_eV": -0.7}, "Al 3p": {"electrons_per_atom": 2.6, "centre_eV": -3.7, "lower_mark_eV": -6.6, "upper_mark_eV": -1.3}}, "states_at_the_fermi_level_per_eV_per_atom": 0.59, "mean_states_per_eV_per_atom_in_ranges_from_the_fermi_level": {"−1.5 to 0 eV": 0.97, "−0.3 to 0 eV": 0.64, "0 to 0.3 eV": 0.55, "0 to 1.5 eV": 0.56}, "shares_at_the_fermi_level_percent": {"Fe 3d": 54, "Mn 3d": 28, "Al 3p": 8, "the rest": 9}, "states_at_the_fermi_level_per_eV_per_atom_of_its_element": {"Fe 3d": 0.64, "Mn 3d": 0.66, "Al 3p": 0.2}}, "ground_state": {"method": "r²SCAN", "program": "our DFT code", "energy_above_hull_meV_per_atom": 37, "magnetic_order": "ferromagnetic"}, "notes_on_the_results": {"notes": ["Within 1.5 eV of the Fermi level the density of states, per eV and atom and averaged over about 0.1 eV, is highest (1.41) at −0.85 eV. Within 1.5 eV of the Fermi level it is lowest (0.44) at +0.35 eV.", "The remaining notes are on the crystal's structure and ground state.", "The crystal's relaxation moved far from the starting structure.", "Another structure of this formula, one from the Materials Project in space group F-43m, lies 23 meV per atom below the crystal."]}, "run_times": {"this_property": ["Our DFT code, r²SCAN single point with density of states (4 atoms, 900 k-points, 5,508-point k-mesh for the density of states, spin-polarised): 52 s on 4 vCPUs (AMD EPYC)."]}}